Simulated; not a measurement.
{"formula": "Ca5Au2Sb", "space_group": "I4/mcm", "property": "magnetic moments under pressure", "method": {"name": "r²SCAN, from cells of slightly less and more volume with the shape and atoms relaxed, at 0 K", "program": "dft", "known_error": "In our tests of r²SCAN on three strongly magnetic metals, the net moment's fall with pressure was within 12% of the measured one in two of them, but three times too small in YFe₂, and in 29 crystals whose d ln m/d ln V was 1 or more, another meta-GGA found no magnetic order in half, and typically differed by a factor of two in the rest."}, "notes": ["The values leave out spin–orbit coupling."], "caution": "The crystal's structure or ground state is in some doubt; see the notes after the results.", "structure": {"cell": {"a": 7.95, "c": 14.613}, "sites": [["Ca", "4c", 0, 0, 0], ["Ca", "16l", 0.1692, 0.6692, 0.1392], ["Au", "8h", 0.373, 0.873, 0], ["Sb", "4a", 0, 0, 0.25]], "relaxed_in": "r²SCAN", "starting_structure": "a calculated one, made by putting other elements into a structure from the Materials Project or the Crystallography Open Database and relaxing it with the learned potential PET-OMat"}, "values": {"log_moment_slope_with_log_volume": -0.49, "hydrostatic_bulk_modulus_GPa": 38.4}, "ground_state": {"method": "r²SCAN", "program": "dft", "energy_above_hull_meV_per_atom": 27, "magnetic_order": "ferromagnetic"}, "notes_on_the_results": {"notes": ["With 2% less and more volume (steps of 0.02 in ln V), and the shape and atoms relaxed, in the same magnetic order, the pressure changes by +0.80 and −0.74 GPa, which is a bulk modulus of 38.4 GPa. Each 1% of volume changes a by 0.24% and c by 0.51%.", "The integral of the spin density's size, which is 0.08 μB per atom, changes by +0.88% when squeezed and by −1.09% when stretched, so d ln m/d ln V is −0.49. The net moment changes by −0.004 and +0.001 μB per formula unit.", "The remaining notes are on the crystal's structure and ground state.", "DFT often gives a metal weak moments that the real one lacks, so this one's may not be real."]}, "run_times": {"this_property": ["r²SCAN relaxation in a fixed cell, 5 runs (16 atoms, 200 k-points, spin-polarised): from 37 s (2 steps) to 84 s (4 steps) on 16 vCPUs (Intel Xeon), summing to 5.1 min."]}}